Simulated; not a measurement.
{"formula": "Na4P4O8N4H4·2H2O", "space_group": "C2/c", "property": "surface energy and band edges", "of": {"face": "(1 0 -1)", "termination": "H, with H at 0.32 Å, NaO at 0.71 Å and O at 1.84 Å beneath it as cut"}, "method": {"name": "r²SCAN on a slab, with HSE06 for the band edges that are marked so", "program": "dft", "known_error": "In our tests on ten faces, ionisation energies were on average 0.4 eV off in HSE06 and 0.8 in r²SCAN, and up to 1.1 and 1.7 too low (MgO), and seven faces' affinities 0.3 and 0.4 eV off on average, and up to 0.9 and 1.2; the surface energy is untested."}, "notes": ["The band edges are the crystal's own, and leave out the face's states in the gap.", "The cut isn't flat, but goes round some atoms.", "The cut breaks 9.8 Na–O (2.29 to 2.36 Å) bonds per nm², besides 9.8 H···O (1.71 to 1.93 Å) hydrogen bonds, for the two new faces together.", "The slab is bare and stoichiometric. A learned potential (PET-OMat) chose its cut and starting positions, from which r²SCAN relaxed it, with its middle held. A reconstruction may have been missed.", "The remaining notes are on the crystal's structure and ground state.", "The gap in r²SCAN is typically 20 to 30% too narrow, by our tests."], "caution": "Some of these results are doubtful; see the notes after them.", "structure": {"cell": {"a": 22.196, "b": 5.136, "c": 15.615, "beta": 134.16}, "sites": [["Na", "8f", 0.0962, 0.1573, 0.1051], ["Na", "8f", 0.2455, 0.4267, 0.0949], ["P", "8f", 0.0544, 0.3363, 0.4224], ["P", "8f", 0.1191, 0.4618, 0.312], ["O", "8f", 0.0226, 0.086, 0.4287], ["O", "8f", 0.1163, 0.4933, 0.536], ["O", "8f", 0.1541, 0.2897, 0.8827], ["O", "8f", 0.1718, 0.3124, 0.301], ["O", "8f", 0.2069, 0.1438, 0.7136], ["N", "8f", 0.0256, 0.462, 0.6755], ["N", "8f", 0.0988, 0.2567, 0.3724], ["H", "8f", 0.0127, 0.2687, 0.6554], ["H", "8f", 0.1063, 0.0627, 0.3678], ["H", "8f", 0.1734, 0.2869, 0.6562], ["H", "8f", 0.2496, 0.1158, 0.7122]], "relaxed_in": "r²SCAN", "starting_structure": "a calculated one from the Materials Project", "slab": {"atoms": 180, "thickness_A": 23.4, "surface_cell": {"a": 5.14, "b": 15.92, "gamma": 90.0}}}, "values": {"surface_energy_J_per_m2": 0.4, "ionisation_energy_eV": 6.29, "electron_affinity_eV": 0.94, "ionisation_energy_hse06_eV": 7.05, "electron_affinity_hse06_eV": 0.62, "gap_at_face_eV": 5.15, "filled_surface_states_above_valence_top_eV": 0.2, "tensile_surface_stress_averaged_over_directions_N_per_m": 0.5, "outer_atoms_move_out_from_slab_middle_A": {"H": -0.98}}, "ground_state": {"method": "r²SCAN", "program": "dft", "energy_above_hull_meV_per_atom": 37, "magnetic_order": "none"}, "notes_on_the_results": {"notes": ["Relaxing moves H atoms by up to 1.6 Å, so the values are of a face that has rearranged, and may no longer end as it was cut."]}, "run_times": {"this_property": ["The learned potential PET-OMat, first guess at the structure, which DFT may not use (60 atoms): 12 s on 4 vCPUs (Intel Xeon).", "The learned potential PET-OMat, screening and relaxations of candidate slabs, 5 runs: from 8 s (at most 128 atoms) to 25 min (at most 200 atoms, 9 faces) on 16 vCPUs, summing to 46 min.", "r²SCAN relaxation in a fixed cell, 8 runs (cell with vacuum): from 78 s (120 atoms, 8 k-points, 7 steps) to 6.4 min (300 atoms, 4 k-points, 11 steps) on 16 vCPUs, summing to 19 min.", "r²SCAN single point, 15 runs: from 10 s (60 atoms, 32 k-points) to 2.6 min (300 atoms, 4 k-points, cell with vacuum) on 16 vCPUs, summing to 11 min.", "r²SCAN single point with band energies, 6 runs: from 9 s (60 atoms, 24 k-points, bands at 1 k-point) to 6.9 min (300 atoms, 4 k-points, bands at 14 k-points, cell with vacuum) on 16 vCPUs, summing to 14 min.", "HSE06 single point (60 atoms, 16 k-points): 23 s on 32 vCPUs (AMD EPYC).", "HSE06 single point, 4 runs (cell with vacuum): from 1.8 min (120 atoms, 3 k-points) to 17 min (180 atoms, 4 k-points) on 16 vCPUs, summing to 23 min.", "Together these used 30 vCPU-hours.", "These runs were for 4 cuts of its faces together."]}}